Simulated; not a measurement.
{"formula": "CoAs3", "space_group": "Im-3", "property": "the band gap in LAK, TASK, mTASK or HLE17, semilocal stand-ins for a hybrid", "method": {"name": "a meta-GGA made for gaps, starting from the crystal as relaxed in r²SCAN", "program": "VASP 6.6.1", "settings": {"functional": "mTASK"}, "run_in": "mTASK", "in_general": "Each meta-GGA is self-consistent on the ground state's structure and magnetic order, without spin–orbit coupling. In our tests against measured gaps, mean errors for s–p semiconductors and wide-gap insulators were: TASK +0.1 and −0.5 eV, mTASK +0.4 and +0.5, LAK −0.2 and −2.4, HLE17 −0.3 and −1.7, and r²SCAN −0.6 and −2.5. All were low for oxides with empty d shells, and TASK averaged −0.7 in oxides and fluorides. VASP gives the levels, and our own scripts find the band edges. Any check in GPAW calls Libxc through a wrapper of our own for LAK and HLE17, and makes some of its PAW files afresh."}, "values": {"band_gap_in_mTASK_in_eV": 0.31, "excess_of_the_least_direct_gap_over_the_band_gap_in_mTASK_in_eV": 0}, "structure": {"cell": {"a": 8.201}, "sites": [["Co", "8c", 0.25, 0.25, 0.25], ["As", "24g", 0, 0.1507, 0.3418]], "relaxed_in": "r²SCAN", "starting_structure": "a measured one from the Crystallography Open Database"}, "notes_on_the_results": {"notes": ["Band gap in mTASK, by VASP, on the structure that r²SCAN gave: 0.31 eV, direct, at Γ.", "Band gap in r²SCAN itself, by our DFT code in the ground state: 0.18 eV, direct, at Γ."]}, "run_times": {"this_calculation": ["VASP, mTASK ground state and band-edge search (16 atoms, 4×4×4 k-mesh): 12 min on 16 vCPUs (AMD EPYC)."]}}